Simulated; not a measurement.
{"formula": "HgCoPu2O8", "space_group": "Cmmm", "property": "Bader charges", "method": {"name": "r²SCAN+U (U = 2.3 eV on Co and 1 eV on Pu), with Bader's analysis of the density", "program": "our DFT code", "known_error": "In our tests on over 100 crystals, our DFT code's and VASP's mean charges of an element differed by 0.01 e in the median, and by about 0.3 e at most, in perchlorates, where our DFT code's match a calculation with all the electrons."}, "notes": ["Sites are numbered by element in the order of the structure's list, and are given only where an element's atoms differ by 0.05 e or more.", "A Bader charge is not an oxidation state: in a salt it's usually smaller, and in an alloy it also counts how the atoms share the space.", "Our own script averages the atoms' charges, and gives any maximum of the density on a bond between two like atoms of a non-metal or metalloid to those atoms.", "The values leave out spin–orbit coupling.", "The remaining notes are on the crystal's structure and ground state.", "In our tests on oxides, the gap in r²SCAN with a U missed measured ones by 0.5 eV on average, and was about as often too wide as too narrow.", "r²SCAN+U can choose the wrong magnetic order, or give one to a crystal that really has none."], "caution": "The crystal's structure or ground state is in some doubt; see the notes after the results.", "values": {"mean_charges_e": {"Hg": 1.15, "Co": 1.48, "Pu": 2.71, "O": -1.01}, "charges_of_unlike_sites_e": {"O1": -1.06, "O2": -1.12, "O3": -0.92}, "mean_basin_volumes_Å3": {"Hg": 18.0, "Co": 9.7, "Pu": 14.5, "O": 13.1}}, "structure": {"cell": {"a": 6.569, "b": 6.78, "c": 7.249}, "sites": [["Hg", "2a", 0, 0, 0], ["Co", "2d", 0, 0, 0.5], ["Pu", "4l", 0, 0.5, 0.2607], ["O", "4g", 0.3099, 0, 0], ["O", "4h", 0.2955, 0, 0.5], ["O", "8n", 0, 0.2273, 0.2761]], "relaxed_in": "r²SCAN+U (U = 2.3 eV on Co and 1 eV on Pu)", "starting_structure": "a calculated one from the Alexandria database"}, "ground_state": {"method": "r²SCAN+U", "program": "our DFT code", "energy_above_hull_meV_per_atom": 157, "magnetic_order": "antiferromagnetic"}, "notes_on_the_results": {"notes": ["The remaining notes are on the crystal's structure and ground state.", "The ground state's moments on plutonium are the spins alone, without the orbital moments that spin–orbit coupling brings. The real moments on plutonium, and their order, may be quite different, or they may vanish.", "An order of the f orbitals strains the crystal by up to 0.9% and shifts atoms by up to 0.08 Å, which is averaged out in the structure that is given."]}, "run_times": {"this_property": ["Our DFT code, r²SCAN+U single point with Bader charges (24 atoms, 128 k-points, spin-polarised): 58 s on 16 vCPUs (Intel Xeon)."]}}